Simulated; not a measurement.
{"formula": "GaV2O4", "space_group": "I4_1/amd", "property": "orbital make-up of the electronic states", "method": {"name": "r²SCAN+U (U = 1 eV on V), with Löwdin's projections of the states", "program": "our DFT code", "known_error": "In our tests on eleven compounds of Cr to Ni, VASP's U, which acts on other orbitals than our DFT code's, gave the d states 1 to 9 points more of the valence edge, in one made the lowest empty state another band's, and moved the d states' centre up by up to 0.4 eV and the anion's p down by up to 0.6 in the five where those were compared, while another choice of orbitals often changes a share by 10 to 60% of itself."}, "notes": ["Our DFT code projects the states on free atoms' orbitals, made orthogonal by Löwdin's method, and our own script averages over energy, so counts and shares are approximate.", "A shell's centre is the mean energy of the middle 80% of its filled states, over all its element's atoms, and its marks are the means around their 10% and 90% points. Its count includes its share of the bonds, so a formally empty shell has one too.", "What a shell has below the lowest energy that is counted, as in the 2s bands of N, O and F, is left out, so its count can be short.", "Energies are from the Fermi level, and states are counted down to −12 eV, or −17 for Ga 4s. A shell may have gaps between its marks, so its centre is a mean and needn't be a level. Weight in a distant band can pull a mark far out, and the centre too.", "The U lowers the filled states of the shell that it acts on and raises the empty ones, so these figures depend on its size.", "Densities of states are of both spins, and are converged to about 5%, except beside narrow peaks and in dips. Those at the Fermi level are averaged over about 0.1 eV, so beside a steep edge they take in its tail.", "The rest of the states lies in shells that aren't named, such as most elements' outer s, or in no orbital, as between the atoms. Most metals' empty p shells aren't projected on, so their neighbours' counts and shares take in part of that weight.", "The remaining notes are on the crystal's structure and ground state.", "r²SCAN+U can choose the wrong magnetic order, or give one to a crystal that really has none."], "caution": "The crystal's structure or ground state is in some doubt; see the notes after the results.", "structure": {"origin_choice": 2, "cell": {"a": 5.874, "c": 8.524}, "sites": [["Ga", "4a", 0, 0.75, 0.125], ["V", "8d", 0, 0, 0.5], ["O", "16h", 0, 0.0049, 0.2541]], "relaxed_in": "r²SCAN+U (U = 1 eV on V)", "starting_structure": "a calculated one from the Open Quantum Materials Database"}, "values": {"filled_shells": {"Ga 4s": {"electrons_per_atom": 0.5, "centre_eV": -8.63, "lower_mark_eV": -9.3, "upper_mark_eV": -4.5}, "Ga 4p": {"electrons_per_atom": 0.7, "centre_eV": -6.76, "lower_mark_eV": -7.7, "upper_mark_eV": -4.4}, "V 3d": {"electrons_per_atom": 3.3, "centre_eV": -2.39, "lower_mark_eV": -6.5, "upper_mark_eV": -0.5}, "O 2p": {"electrons_per_atom": 5.0, "centre_eV": -5.56, "lower_mark_eV": -7.8, "upper_mark_eV": -4.0}}, "states_at_the_fermi_level_per_eV_per_atom": 0.13, "mean_states_per_eV_per_atom_in_ranges_from_the_fermi_level": {"−1.5 to 0 eV": 0.46, "−0.3 to 0 eV": 0.13, "0 to 0.3 eV": 0.13, "0 to 1.5 eV": 0.095}, "shares_at_the_fermi_level_percent": {"V 3d": 85, "O 2p": 12, "Ga 4p": 1, "Ga 4s": 1, "the rest": 1}, "states_at_the_fermi_level_per_eV_per_atom_of_its_element": {"Ga 4s": 0.005, "Ga 4p": 0.009, "V 3d": 0.39, "O 2p": 0.028}}, "ground_state": {"method": "r²SCAN+U", "program": "our DFT code", "energy_above_hull_meV_per_atom": 0, "magnetic_order": "antiferromagnetic"}, "notes_on_the_results": {"notes": ["Within 1.5 eV of the Fermi level the density of states, per eV and atom and averaged over about 0.1 eV, is highest (0.89) at −1.00 eV. It stays above half of that from −1.33 to −0.53 eV. Unaveraged, it is under 0.002, as in a gap or a very light band, from about +0.77 to +1.52 eV.", "The remaining notes are on the crystal's structure and ground state.", "The electrons with a U may settle in several states, and this is the lowest that a search found in this cell.", "The crystal comes out as a metal with its U, which suits insulators: a U favours moments, and an order of charges or orbitals that would open a gap can be missed."]}, "run_times": {"this_property": ["Our DFT code, r²SCAN+U single point with density of states (14 atoms, 8×8×8 k-mesh, 16×16×16 k-mesh for the density of states, spin-polarised): 2.5 min on 16 vCPUs (AMD EPYC)."]}}